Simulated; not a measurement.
{"formula": "Nb3VC2As2", "space_group": "P3m1", "property": "Bader charges", "method": {"name": "r²SCAN, with Bader's analysis of the density", "program": "our DFT code", "known_error": "In our tests on over 100 crystals, our DFT code's and VASP's mean charges of an element differed by 0.01 e in the median, and by about 0.3 e at most, in perchlorates, where our DFT code's match a calculation with all the electrons."}, "notes": ["Sites are numbered by element in the order of the structure's list, and are given only where an element's atoms differ by 0.05 e or more.", "A Bader charge is not an oxidation state: in a salt it's usually smaller, and in an alloy it also counts how the atoms share the space.", "Our own script averages the atoms' charges, and gives any maximum of the density on a bond between two like atoms of a non-metal or metalloid to those atoms.", "Electrons between the atoms, as in an electride, count as an atom's unless the density has a maximum there."], "values": {"mean_charges_e": {"Nb": 1.49, "V": 1.34, "C": -1.84, "As": -1.07}, "charges_of_unlike_sites_e": {"C1": -1.87, "C2": -1.81, "As1": -1.03, "As2": -1.11}, "mean_basin_volumes_Å3": {"Nb": 12.4, "V": 9.0, "C": 11.8, "As": 20.0}}, "structure": {"cell": {"a": 3.292, "c": 11.706}, "sites": [["Nb", "1a", 0, 0, 0], ["Nb", "1a", 0, 0, 0.319], ["Nb", "1b", "1/3", "2/3", 0.5144], ["V", "1b", "1/3", "2/3", 0.8203], ["C", "1c", "2/3", "1/3", 0.4167], ["C", "1c", "2/3", "1/3", 0.9016], ["As", "1a", 0, 0, 0.6744], ["As", "1b", "1/3", "2/3", 0.1596]], "relaxed_in": "r²SCAN", "starting_structure": "a calculated one from the Open Quantum Materials Database"}, "ground_state": {"method": "r²SCAN", "program": "our DFT code", "energy_above_hull_meV_per_atom": 36, "magnetic_order": "none"}, "run_times": {"this_property": ["Our DFT code, r²SCAN single point with Bader charges (8 atoms, 972 k-points): 28 s on 4 vCPUs (AMD EPYC)."]}}